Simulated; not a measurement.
{"material": "amorphous Hf₉₂Te₈ oxide", "family": "optical oxide films and glasses", "design": {"base": "Hf", "second": "Te", "second_percent": 8, "third": null, "third_percent": 0, "fourth": null, "fourth_percent": 0}, "nominal_atomic_percent": {"Hf": 30.67, "O": 66.67, "Te": 2.67}, "method": "One cell of this glass, which learned potentials quenched from the melt and DFT then relaxed. One cell's values scatter about the glass's. Springs kept the hot anions from pairing. So fast a quench leaves more disorder than a real glass has, and the composition may really crystallise or unmix. VASP then calculated the cells in r²SCAN+rVV10 at one k-point, without spin. A cell counts as relaxed if no force is over 0.15 eV/Å. A learned potential proposes how the ions follow a strain or a field, and directions in which it slides are pinned. That can leave one cell's modulus a fifth too high. The moduli are Voigt's averages, an upper bound. Neighbours are counted within 1.32 times the cation's usual distance to its three nearest anions, and their means are over the cations. The mean bond length averages each kind of bond's median. The formation energy is from the elements' crystals and molecules, whose runs had their own cutoff and k-meshes, with no correction. The electrons' responses are plain r²SCAN's. The spectrum is of independent electrons on a finer mesh, with the empty bands raised by HSE06's shift. Tauc's line is fitted where α is 30,000 to 200,000 per cm, and no gap is given where it ends well below the cells' lowest transitions. The index is at 633 nm, from ε∞ in a finite field, with that spectrum's dispersion.", "check_against_measurements": {"summary": "Against measurements on dense films and bulk glasses of oxides and oxynitrides, this method's mean error, and its root-mean-square error in a change, were: density 1% low and 5% (45 cases); Young's modulus 18% low and 21% (29 cases); index 1% high and 3% (34 cases); dielectric constant κ 3% low and 37% (76 cases); Tauc gap 13% low and 23% (31 cases, and 1 with no value). Over amorphous materials of all sorts, they were 1% high and 2% for 50 bond lengths, and 1% high and 13% for 53 coordination numbers. No formation energy or thermal conductivity was compared.", "properties": {"density": {"bar": "met", "least_change_taken_as_resolved": "12%"}, "Young's modulus": {"bar": "missed, with an error in a change of 21% (23% among films), against a bar of 11% and 64% for predicting no change", "least_change_taken_as_resolved": "26%"}, "refractive index": {"bar": "missed, with an error in a change of 4.1% among films, against a bar of 3.5% and 19% for predicting no change", "least_change_taken_as_resolved": "7%"}, "dielectric constant κ": {"bar": "missed, with an error in a change of 37% (45% among films), against a bar of 15% and 90% for predicting no change", "least_change_taken_as_resolved": "57%"}, "Tauc gap": {"bar": "missed, with an error in a change of 23%, against a bar of 9% and 39% for predicting no change", "least_change_taken_as_resolved": "26%"}, "mean bond length": {"bar": "missed, with an error in a change of 2.7% among films, against a bar of 2% and 22% for predicting no change", "least_change_taken_as_resolved": "4%"}, "mean coordination number": {"bar": "missed, with an error in a change of 13% (15% among films), against a bar of 10% and 69% for predicting no change", "least_change_taken_as_resolved": "17%"}}}, "atoms_in_the_cell": {"Hf": 30, "O": 66, "Te": 3}, "density_g_per_cm3": 8.946, "youngs_modulus_gpa": 129.203, "mean_coordination": 6.182, "mean_bond_length_angstrom": 2.098, "formation_energy_ev_per_atom": -3.48, "bulk_modulus_gpa": 98.679, "shear_modulus_gpa": 50.4, "failures": [], "structure_from_the_learned_potential": {"cubic_cell_side_angstrom": 10.853, "positions_angstrom": {"Hf": [[4.8, 8.363, 3.189], [4.423, 6.067, 8.304], [5.641, 1.757, 4.973], [10.689, 0.731, 6.558], [5.81, 0.258, 7.943], [8.156, 10.524, 4.268], [2.048, 2.555, 5.272], [8.098, 7.532, 3.651], [9.079, 8.709, 6.973], [10.036, 5.784, 5.894], [6.433, 0.082, 1.505], [3.515, 3.997, 2.766], [3.558, 10.162, 5.559], [2.87, 6.283, 5.37], [1.237, 6.774, 8.234], [5.106, 3.252, 10.772], [2.119, 6.818, 2.242], [6.938, 8.471, 9.691], [8.985, 0.081, 9.329], [8.003, 2.646, 7.295], [6.547, 6.083, 1.146], [0.343, 9.035, 4.175], [3.909, 8.824, 10.602], [10.298, 5.145, 2.123], [6.312, 4.867, 5.324], [10.508, 0.334, 1.645], [2.844, 0.687, 2.022], [9.278, 2.866, 4.286], [8.369, 3.036, 0.357], [7.944, 5.613, 8.636]], "O": [[6.173, 6.792, 3.086], [10.385, 4.631, 4.041], [7.807, 6.679, 10.401], [4.566, 1.513, 9.425], [3.38, 7.175, 9.686], [7.483, 9.794, 8.002], [0.189, 1.96, 4.838], [1.506, 1.798, 7.103], [3.693, 1.441, 5.45], [10.833, 7.689, 6.957], [8.927, 3.517, 2.237], [9.465, 3.818, 6.295], [8.617, 1.196, 5.745], [10.309, 10.145, 7.945], [6.017, 2.07, 6.916], [5.07, 3.6, 4.107], [6.184, 6.907, 8.494], [7.748, 8.769, 5.279], [1.658, 4.98, 9.193], [1.544, 10.159, 5.5], [5.626, 10.642, 5.922], [4.586, 10.573, 1.092], [5.25, 9.543, 9.286], [6.644, 0.906, 3.434], [8.634, 3.69, 9.134], [9.291, 1.061, 3.108], [8.484, 6.221, 2.031], [2.933, 7.17, 7.242], [8.507, 6.747, 7.099], [9.895, 9.969, 5.441], [1.149, 5.548, 6.385], [2.546, 2.164, 3.325], [1.688, 7.496, 4.087], [10.154, 5.57, 8.498], [10.366, 9.922, 0.051], [0.191, 7.062, 1.816], [3.699, 6.164, 3.366], [1.199, 1.342, 1.081], [7.912, 5.844, 4.797], [4.624, 5.569, 6.252], [9.972, 7.308, 4.494], [3.581, 10.763, 7.655], [6.683, 9.301, 2.904], [9.405, 1.363, 0.08], [1.137, 10.16, 2.649], [10.253, 4.334, 0.183], [6.922, 4.508, 7.268], [9.699, 1.631, 8.074], [2.596, 4.349, 4.698], [3.818, 2.449, 1.264], [9.015, 8.518, 9.222], [5.713, 7.832, 0.466], [2.587, 10.308, 10.194], [4.84, 4.824, 1.327], [6.644, 1.964, 0.739], [4.147, 8.225, 5.049], [7.329, 3.138, 4.999], [6.878, 4.396, 10.816], [9.35, 9.326, 2.991], [7.348, 1.301, 8.868], [3.856, 10.335, 3.549], [1.679, 4.867, 2.03], [7.553, 10.07, 0.052], [3.366, 8.267, 1.671], [0.731, 7.671, 10.005], [4.531, 4.375, 9.25]], "Te": [[0.057, 3.941, 9.23], [9.992, 8.043, 0.039], [2.754, 0.962, 9.02]]}}, "structure_relaxed_by_dft": {"cubic_cell_side_angstrom": 10.803, "positions_angstrom": {"Hf": [[4.77, 8.307, 3.147], [4.392, 6.023, 8.239], [5.602, 1.771, 4.946], [10.647, 0.708, 6.521], [5.787, 0.256, 7.9], [8.082, 10.469, 4.265], [2.023, 2.576, 5.233], [8.084, 7.488, 3.643], [9.042, 8.645, 6.941], [10.003, 5.733, 5.916], [6.393, 0.092, 1.496], [3.496, 3.984, 2.728], [3.547, 10.12, 5.527], [2.86, 6.282, 5.328], [1.262, 6.752, 8.246], [5.084, 3.225, 10.701], [2.095, 6.81, 2.188], [6.904, 8.431, 9.654], [8.965, 0.068, 9.287], [7.96, 2.626, 7.262], [6.52, 6.05, 1.149], [0.332, 8.987, 4.148], [3.859, 8.799, 10.529], [10.274, 5.103, 2.126], [6.297, 4.875, 5.267], [10.451, 0.357, 1.631], [2.819, 0.679, 2.01], [9.222, 2.855, 4.27], [8.332, 3.037, 0.341], [7.903, 5.554, 8.629]], "O": [[6.156, 6.72, 3.122], [10.37, 4.599, 4.046], [7.807, 6.665, 10.378], [4.557, 1.498, 9.382], [3.311, 7.14, 9.62], [7.461, 9.736, 7.968], [0.176, 1.936, 4.815], [1.522, 1.773, 7.072], [3.662, 1.448, 5.414], [10.797, 7.636, 6.98], [8.893, 3.496, 2.233], [9.44, 3.766, 6.28], [8.561, 1.184, 5.73], [10.284, 10.075, 7.907], [5.97, 2.072, 6.892], [5.052, 3.612, 4.061], [6.142, 6.844, 8.513], [7.696, 8.705, 5.267], [1.677, 4.936, 9.161], [1.533, 10.105, 5.474], [5.626, 10.599, 5.871], [4.553, 10.53, 1.044], [5.221, 9.496, 9.231], [6.594, 0.914, 3.406], [8.618, 3.646, 9.091], [9.221, 1.046, 3.101], [8.441, 6.168, 2.024], [2.923, 7.172, 7.193], [8.448, 6.707, 7.099], [9.832, 9.921, 5.41], [1.18, 5.508, 6.382], [2.518, 2.167, 3.305], [1.696, 7.481, 4.059], [10.128, 5.499, 8.428], [10.352, 9.877, 0.048], [0.143, 7.054, 1.92], [3.685, 6.182, 3.292], [1.185, 1.374, 1.063], [7.949, 5.786, 4.784], [4.619, 5.57, 6.206], [9.935, 7.293, 4.552], [3.574, 10.735, 7.606], [6.65, 9.247, 2.882], [9.358, 1.366, 0.082], [1.13, 10.137, 2.632], [10.198, 4.342, 0.166], [6.904, 4.493, 7.22], [9.667, 1.607, 8.046], [2.6, 4.36, 4.645], [3.799, 2.433, 1.248], [8.981, 8.482, 9.212], [5.661, 7.791, 0.493], [2.533, 10.258, 10.07], [4.836, 4.794, 1.305], [6.615, 1.974, 0.737], [4.145, 8.193, 5.016], [7.289, 3.13, 4.982], [6.847, 4.4, 10.69], [9.296, 9.262, 2.982], [7.309, 1.288, 8.841], [3.854, 10.298, 3.521], [1.664, 4.851, 1.987], [7.528, 10.016, 0.068], [3.3, 8.296, 1.64], [0.691, 7.559, 10.055], [4.478, 4.324, 9.175]], "Te": [[0.088, 3.9, 9.196], [9.907, 8.023, 0.093], [2.742, 0.994, 8.954]]}}, "run_times": ["melt and quench on the learned potential PET-MAD-S 1.6 (with VASP's single points, to correct its pressure), 6 runs (99 to 102 atoms): 5,348 to 7,030 s each on 4 vCPUs (AMD EPYC, Intel Xeon).", "r²SCAN+rVV10 relaxation in VASP, 6 runs (99 to 102 atoms): 356 to 1,684 s each on 16 vCPUs (AMD EPYC, Intel Xeon).", "r²SCAN response to a field in VASP, 4 runs (99 to 102 atoms): 1,382 to 2,427 s each on 16 vCPUs (AMD EPYC).", "r²SCAN+rVV10 force constants in VASP, 4 runs (99 to 102 atoms): 652 to 1,104 s each on 16 vCPUs (AMD EPYC, Intel Xeon).", "r²SCAN+rVV10 elastic constants in VASP, 6 runs (99 to 102 atoms): 853 to 1,842 s each on 16 vCPUs (AMD EPYC, Intel Xeon).", "HSE06 levels in VASP, 4 runs (99 to 102 atoms): 235 to 394 s each on 16 vCPUs (AMD EPYC).", "r²SCAN optical spectrum in VASP, 4 runs (99 to 102 atoms): 587 to 990 s each on 16 vCPUs (AMD EPYC, Intel Xeon)."]}